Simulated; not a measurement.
{"material": "amorphous SiO₂/largely crystalline HfO₂ with an oxide layer of 75% Al and 25% Ag", "family": "dipole layers between amorphous silica and largely crystalline hafnia", "design": {"dopant": "Al", "codopant": "Ag", "share": 25}, "added_cations_1e14_per_cm2": {"Ag": 1.81, "Al": 5.44}, "method": "Learned potentials made this structure. NEP89 quenched the two films, and PET-MAD relaxed them, and then, with every mass set to 25 u, melted the middle of the stack at 5000 K, held it at 3200 K for 4.5 ps, cooled it to 1400 K in 9 ps and then to 100 K, and relaxed it. r²SCAN at 500 eV (PAW, Γ point, dipole correction) then relaxed it for up to 12 steps, towards 0.12 eV/Å. Atoms tagged 0 stayed where the potentials put them, and those tagged 2 moved as one body. The undoped stacks' and crystalline oxides' values were calculated beforehand in the DFT code, with the same PAW files. A threshold shift is the vacuum step of a blank, which is the same stack with a layer of HfO₂, less this stack's.", "check_against_measurements": "This method missed its check: for six elements, differences between mean shifts were 0.32 V off, where 0.25 was allowed and predicting no change gives 0.44. That supports a large change's direction, and not its size. The other quantities are unchecked. No measured shift was compared for Ag. Measured with Al alone, in other stacks: +40 mV for each 10¹⁴/cm² (Suarez-Segovia et al., IEEE Electron Device Letters), and +0.12 V for 0.56 nm of its oxide (Zheng et al., IEEE Transactions on Electron Devices, 2022).", "limits": "There is no silicon channel, gate metal or fixed charge, and the layer was put at the interface by hand. The potentials have no explicit long-range electrostatics. PET-MAD's energies favour large dipoles more than r²SCAN's do, so it probably exaggerates differences between layers. The slab's free faces can set its gap. The melt's height is fixed by an assumed volume for each oxide, which the added thickness mostly repeats.", "note": "This is one small glass. Its step scatters from glass to glass by 0.6 to 1.2 V, depending on the layer, so only the mean of many is a prediction. A state's shares are as the DFT code divides it among the atoms, and another division would give other shares.", "zero_of_the_shifts": "The blank only adds HfO₂ to HfO₂, which should shift nothing, yet its vacuum step lies 0.26 ± 0.05 V from that of the stack with no layer, for an unknown cause. So the zero of these shifts is unsure by about that much, and those from the blank were mostly more negative than the measured ones.", "threshold_shift_of_all_cells_V": {"mean": -0.353, "standard_error": 0.078, "cells": 125, "mean_from_the_stack_with_no_layer": -0.095}, "r2SCAN": {"vacuum_step_hafnia_less_silica_eV": -2.004, "slab_gap_eV": 3.158, "highest_filled_state_shares": {"O": 0.62, "Si": 0.0, "Hf": 0.02, "Al": 0.01, "Ag": 0.35}, "lowest_empty_state_shares": {"O": 0.46, "Si": 0.0, "Hf": 0.44, "Al": 0.01, "Ag": 0.09}, "threshold_shift_V": 0.415, "largest_force_left_eV_per_angstrom": 0.073, "dopants": {"Ag": {"effective_coordination_number": 3.42, "oxygen_bond_angstrom": 2.373, "share_of_its_oxygens_on_Si": 0.0, "share_of_its_oxygens_on_Hf": 1.0}, "Al": {"effective_coordination_number": 3.86, "oxygen_bond_angstrom": 1.758, "share_of_its_oxygens_on_Si": 0.53, "share_of_its_oxygens_on_Hf": 0.41}}, "Si_O_Si_bridges": 42, "oxygens_on_one_Si": 12, "O_O_bonds": 0}, "structure_from_the_learned_potentials": {"cell_angstrom": [10.5, 10.5, 28.0], "elements": "O Si O O Si O O O O O O O Si Si O O Si Si O O Si O O O O O O Si Si O Si Si O Si Si Si O Si O O O Si Si O O O O O Si Si O O Si Si O O O O O O Si O O O O Si O O O O Si O O O O Hf O O Hf O O O O O O O Hf O O O O O O Hf O O O O Hf O O O Hf Hf O O Hf Hf O O O O O O O O Hf O Hf O Hf Hf O Hf O Hf O Hf O Hf Hf O Hf O O Hf O Hf Hf O O Hf O Hf O Al O O O O Al O Ag O Al Al O O Al O Al Ag", "tags": "111010100010011100000100100111111011000101011111000100100001010010110010122222112211112221212122112212111122211111121222122221212111212122211211111111111111111111", "positions_angstrom": [[2.358, 5.378, 9.687], [9.604, 8.972, 11.243], [10.366, 1.678, 10.504], [10.174, 3.996, 5.031], [7.274, 3.57, 12.473], [6.128, 1.006, 5.509], [5.601, 1.418, 9.981], [4.032, 7.667, 8.132], [0.287, 7.834, 7.347], [8.171, 8.088, 7.696], [6.036, 10.151, 11.946], [9.475, 1.37, 5.422], [5.433, 10.312, 6.403], [3.028, 3.962, 9.269], [8.759, 10.364, 11.37], [6.817, 9.301, 17.004], [9.619, 8.668, 8.097], [2.504, 10.096, 6.665], [2.319, 4.42, 5.409], [2.261, 8.677, 5.862], [0.765, 8.012, 5.802], [6.863, 6.882, 9.781], [1.303, 0.606, 6.292], [10.314, 9.224, 5.192], [7.029, 4.962, 11.609], [5.412, 8.695, 6.086], [7.575, 3.194, 5.333], [1.847, 4.542, 12.875], [4.979, 0.301, 10.966], [4.035, 3.56, 10.46], [6.183, 6.267, 11.119], [8.804, 1.332, 10.727], [10.13, 4.158, 9.649], [4.936, 7.294, 6.828], [2.955, 6.378, 10.785], [0.632, 3.07, 10.31], [6.409, 2.52, 7.635], [6.594, 1.3, 8.696], [6.242, 6.45, 7.275], [1.855, 2.831, 9.274], [8.523, 5.543, 8.255], [0.666, 9.398, 13.658], [10.264, 0.127, 6.076], [8.078, 1.263, 9.274], [1.162, 3.607, 11.739], [1.625, 0.197, 13.752], [4.579, 6.212, 10.896], [6.276, 7.257, 12.431], [9.132, 2.937, 5.739], [0.816, 5.0, 5.663], [6.099, 10.469, 7.886], [2.553, 7.859, 10.266], [6.217, 2.586, 6.01], [9.75, 4.507, 8.129], [9.875, 8.64, 9.674], [9.269, 3.171, 7.343], [0.504, 5.069, 7.261], [4.152, 6.164, 5.952], [0.719, 6.55, 5.099], [4.322, 9.639, 10.076], [3.755, 4.588, 6.182], [2.261, 5.981, 12.2], [2.544, 9.824, 8.257], [3.454, 4.271, 7.746], [0.482, 9.144, 12.051], [7.463, 6.754, 8.268], [6.984, 0.994, 14.926], [8.139, 2.51, 11.602], [3.888, 0.28, 6.262], [4.923, 3.544, 5.684], [3.346, 8.743, 9.165], [9.679, 10.195, 7.539], [8.097, 3.743, 13.91], [2.713, 2.483, 20.949], [10.487, 2.474, 21.144], [4.117, 7.724, 21.439], [2.745, 0.726, 22.9], [7.997, 0.726, 22.9], [10.482, 6.101, 18.596], [4.391, 9.756, 17.79], [10.481, 5.971, 21.148], [7.991, 4.225, 22.915], [10.291, 6.045, 16.716], [7.026, 2.554, 17.756], [1.425, 8.142, 14.336], [8.918, 3.742, 16.491], [9.364, 4.221, 21.44], [2.741, 4.223, 22.91], [0.306, 0.719, 22.959], [3.984, 4.153, 19.361], [2.704, 5.968, 20.952], [3.877, 8.414, 15.85], [7.954, 5.969, 20.954], [8.925, 2.672, 18.282], [7.964, 2.485, 20.954], [10.487, 9.469, 21.14], [6.739, 7.447, 18.68], [4.092, 7.758, 19.257], [1.454, 2.474, 22.532], [7.994, 7.722, 22.905], [1.501, 4.723, 18.757], [5.552, 7.729, 22.969], [9.668, 5.058, 15.116], [10.464, 0.254, 17.425], [9.132, 1.218, 16.416], [1.633, 7.462, 18.67], [4.117, 4.225, 21.439], [6.706, 2.477, 22.536], [5.233, 9.474, 21.147], [0.562, 2.078, 18.236], [9.136, 0.536, 19.086], [8.538, 6.43, 14.461], [9.381, 7.662, 19.35], [3.952, 8.949, 13.293], [9.336, 9.144, 17.16], [0.302, 7.722, 22.964], [3.885, 4.437, 15.495], [5.557, 0.725, 22.962], [9.369, 7.72, 21.436], [5.55, 4.225, 22.968], [8.032, 8.992, 18.704], [4.123, 0.727, 21.435], [2.742, 7.722, 22.907], [6.701, 5.974, 22.539], [5.238, 2.478, 21.146], [8.072, 9.971, 15.468], [5.23, 5.977, 21.153], [2.741, 9.315, 18.888], [2.711, 9.472, 20.951], [3.138, 5.906, 18.798], [5.271, 7.935, 17.409], [9.317, 4.394, 19.238], [1.453, 9.469, 22.532], [9.734, 9.66, 14.398], [7.963, 9.472, 20.952], [2.423, 2.781, 18.715], [0.299, 4.221, 22.966], [9.374, 0.721, 21.434], [6.704, 9.474, 22.534], [3.278, 0.87, 19.264], [3.023, 3.282, 16.914], [1.45, 5.969, 22.536], [4.346, 6.018, 17.193], [7.268, 2.774, 15.614], [8.798, 7.776, 11.905], [7.889, 7.47, 13.305], [0.855, 4.707, 14.122], [3.554, 6.086, 14.557], [3.199, 3.687, 13.369], [5.809, 3.002, 12.763], [3.5, 10.102, 16.238], [1.901, 10.106, 17.159], [5.267, 1.527, 18.354], [3.947, 0.709, 15.04], [3.326, 0.203, 13.504], [3.095, 7.73, 14.403], [5.708, 3.939, 15.555], [3.89, 1.108, 11.993], [4.24, 2.933, 12.068], [7.003, 8.754, 14.204], [5.692, 8.865, 13.014], [6.761, 5.127, 19.018]]}, "structure_after_r2SCAN": {"cell_angstrom": [10.5, 10.5, 28.0], "elements": "O Si O O Si O O O O O O O Si Si O O Si Si O O Si O O O O O O Si Si O Si Si O Si Si Si O Si O O O Si Si O O O O O Si Si O O Si Si O O O O O O Si O O O O Si O O O O Si O O O O Hf O O Hf O O O O O O O Hf O O O O O O Hf O O O O Hf O O O Hf Hf O O Hf Hf O O O O O O O O Hf O Hf O Hf Hf O Hf O Hf O Hf O Hf Hf O Hf O O Hf O Hf Hf O O Hf O Hf O Al O O O O Al O Ag O Al Al O O Al O Al Ag", "tags": "111010100010011100000100100111111011000101011111000100100001010010110010122222112211112221212122112212111122211111121222122221212111212122211211111111111111111111", "positions_angstrom": [[2.343, 5.4, 9.66], [9.625, 8.992, 11.232], [10.372, 1.67, 10.495], [10.174, 3.996, 5.031], [7.293, 3.614, 12.404], [6.128, 1.006, 5.509], [5.577, 1.47, 9.946], [4.032, 7.667, 8.132], [0.287, 7.834, 7.347], [8.171, 8.088, 7.696], [6.048, 10.23, 11.895], [9.475, 1.37, 5.422], [5.433, 10.312, 6.403], [3.023, 3.983, 9.26], [8.766, 10.373, 11.385], [6.844, 9.513, 16.9], [9.619, 8.668, 8.097], [2.504, 10.096, 6.665], [2.319, 4.42, 5.409], [2.261, 8.677, 5.862], [0.765, 8.012, 5.802], [6.858, 6.927, 9.768], [1.303, 0.606, 6.292], [10.314, 9.224, 5.192], [7.023, 5.012, 11.566], [5.412, 8.695, 6.086], [7.575, 3.194, 5.333], [1.849, 4.573, 12.835], [4.966, 0.347, 10.92], [4.051, 3.62, 10.441], [6.164, 6.31, 11.088], [8.81, 1.329, 10.711], [10.136, 4.154, 9.648], [4.936, 7.294, 6.828], [2.939, 6.404, 10.752], [0.636, 3.064, 10.304], [6.409, 2.52, 7.635], [6.594, 1.3, 8.696], [6.242, 6.45, 7.275], [1.871, 2.833, 9.284], [8.523, 5.543, 8.255], [0.693, 9.472, 13.59], [10.264, 0.127, 6.076], [8.075, 1.224, 9.27], [1.16, 3.602, 11.739], [1.637, 0.278, 13.703], [4.563, 6.25, 10.88], [6.276, 7.33, 12.376], [9.132, 2.937, 5.739], [0.816, 5.0, 5.663], [6.099, 10.469, 7.886], [2.542, 7.888, 10.253], [6.217, 2.586, 6.01], [9.75, 4.507, 8.129], [9.872, 8.639, 9.673], [9.269, 3.171, 7.343], [0.504, 5.069, 7.261], [4.152, 6.164, 5.952], [0.719, 6.55, 5.099], [4.336, 9.65, 10.064], [3.755, 4.588, 6.182], [2.231, 6.01, 12.156], [2.544, 9.824, 8.257], [3.454, 4.271, 7.746], [0.528, 9.195, 11.992], [7.463, 6.754, 8.268], [7.003, 1.117, 14.763], [8.134, 2.541, 11.534], [3.888, 0.28, 6.262], [4.923, 3.544, 5.684], [3.354, 8.753, 9.155], [9.679, 10.195, 7.539], [8.155, 3.821, 13.808], [2.744, 2.676, 20.799], [10.518, 2.668, 20.994], [4.148, 7.917, 21.289], [2.776, 0.919, 22.75], [8.028, 0.92, 22.75], [10.534, 6.291, 18.477], [4.422, 9.922, 17.674], [10.512, 6.164, 20.998], [8.022, 4.418, 22.765], [10.323, 6.227, 16.605], [7.088, 2.652, 17.64], [1.438, 8.218, 14.289], [8.954, 3.9, 16.41], [9.395, 4.415, 21.289], [2.772, 4.416, 22.76], [0.337, 0.913, 22.809], [4.018, 4.334, 19.217], [2.735, 6.162, 20.802], [3.877, 8.559, 15.766], [7.985, 6.162, 20.804], [8.978, 2.85, 18.188], [7.995, 2.678, 20.804], [10.518, 9.662, 20.99], [6.782, 7.641, 18.559], [4.127, 7.929, 19.111], [1.486, 2.667, 22.381], [8.025, 7.915, 22.754], [1.537, 4.9, 18.622], [5.583, 7.922, 22.819], [9.689, 5.194, 15.052], [10.487, 0.454, 17.22], [9.144, 1.401, 16.222], [1.67, 7.644, 18.538], [4.148, 4.419, 21.289], [6.737, 2.67, 22.386], [5.264, 9.667, 20.997], [0.584, 2.266, 18.059], [9.205, 0.714, 18.933], [8.432, 6.493, 14.475], [9.418, 7.853, 19.209], [3.948, 9.053, 13.212], [9.367, 9.335, 17.025], [0.333, 7.916, 22.814], [3.977, 4.584, 15.377], [5.588, 0.919, 22.812], [9.4, 7.913, 21.286], [5.581, 4.418, 22.818], [8.079, 9.193, 18.566], [4.154, 0.92, 21.285], [2.773, 7.915, 22.756], [6.732, 6.168, 22.389], [5.269, 2.671, 20.996], [8.078, 10.108, 15.326], [5.261, 6.17, 21.003], [2.765, 9.477, 18.749], [2.742, 9.666, 20.801], [3.181, 6.076, 18.652], [5.318, 8.108, 17.278], [9.348, 4.593, 19.109], [1.484, 9.663, 22.381], [9.755, 9.757, 14.3], [7.994, 9.666, 20.802], [2.449, 2.953, 18.563], [0.33, 4.414, 22.815], [9.405, 0.915, 21.284], [6.735, 9.667, 22.383], [3.312, 1.057, 19.12], [3.065, 3.45, 16.78], [1.481, 6.162, 22.385], [4.407, 6.176, 17.064], [7.338, 2.868, 15.503], [8.856, 7.788, 11.933], [7.863, 7.529, 13.277], [0.882, 4.776, 14.096], [3.681, 6.228, 14.42], [3.229, 3.762, 13.325], [5.832, 3.053, 12.732], [3.526, 10.259, 16.132], [1.928, 10.283, 17.035], [5.308, 1.684, 18.212], [3.983, 0.843, 14.925], [3.329, 0.3, 13.422], [3.114, 7.838, 14.327], [5.79, 4.059, 15.473], [3.884, 1.178, 11.926], [4.267, 2.989, 12.035], [6.984, 8.837, 14.146], [5.686, 8.939, 12.941], [6.84, 5.339, 18.82]]}, "run_times": ["melt and quench of 2 cells with the learned potential PET-MAD, 64 runs (162 atoms): 2,179 to 6,500 s each on 4 vCPUs (AMD EPYC, Intel Xeon).", "r²SCAN relaxation, 127 runs (162 atoms): 92 to 948 s each on 16 vCPUs (AMD EPYC, Intel Xeon).", "HSE06 single point, 4 runs (162 atoms): 328 to 1,134 s each on 16 vCPUs (AMD EPYC, Intel Xeon)."]}